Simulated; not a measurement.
{"formula": "Fr2LiCmBr6", "space_group": "Fm-3m", "property": "relaxed structure and formation energy", "method": {"name": "r²SCAN+rVV10", "program": "dft", "known_error": "On compounds of Pa to Cm in our tests, with or without rVV10, it missed over 50 measured formation enthalpies by 0.07 to 0.08 eV per atom and 147 volumes by 2.2% on average."}, "notes": ["DFT took every step of the relaxation. No distortion of lower symmetry was looked for, except any that an order of spins or orbitals brings, so the crystal may be unstable against one.", "The values with spin–orbit coupling rest on a further run, with no atom moved and the spins started along c. All the others leave it out. With Pa to Cm we haven't tested the coupling's effect on the formation energy against measurement, and it can differ much between functionals and between programs.", "The hull is built from a list of measured and predicted phases of these elements, in the same method. Most of those were relaxed by a learned potential and then loosely by DFT, which in a few left the potential's cell as it was.", "The density takes Cm's mass number as 247.", "Our list of phases has no other structure of this formula, so none was compared.", "Nearly all the compounds of Cm and Fr from which the hull is built are copies of like elements' compounds, so a missing competing phase is likelier than usual.", "Francium and curium have no stable isotopes, so this crystal is radioactive.", "The gap of a halide in r²SCAN+rVV10 is typically 25 to 35% too narrow, by our tests.", "With spin–orbit coupling a gap in r²SCAN+rVV10 is usually too narrow, so it needn't be nearer the real one than the gap without.", "r²SCAN+rVV10 can choose the wrong magnetic order, or give one to a crystal that really has none."], "caution": "Some of these results are doubtful; see the notes after them.", "values": {"formation_energy_eV_per_atom": -2.027, "energy_above_hull_meV_per_atom": 0, "band_gap_eV": 3.55, "gap_is_direct": false, "least_direct_gap_eV": 3.7, "density_g_per_cm3": 5.71, "volume_Å3_per_atom": 34.32, "magnetic_order": "ferromagnetic", "kind_of_order_is_decided_in_this_method": false, "net_moment_μB_per_formula_unit": 7.0, "formation_energy_with_spin_orbit_eV_per_atom": -2.016, "band_gap_with_spin_orbit_eV": 3.23, "dimensions_of_bonding": 3, "is_polar": false, "nearest_neighbours_Å": {"Li–Br": 2.72, "Cm–Br": 2.84, "Fr–Br": 3.93}, "neighbours": {"Fr": "12 Br at 3.93 Å [FrBr₁₂ cuboctahedron]", "Li": "6 Br at 2.72 Å [LiBr₆ octahedron]", "Cm": "6 Br at 2.84 Å [CmBr₆ octahedron]", "Br": "1 Li at 2.72 Å, 1 Cm at 2.84 Å and 4 Fr at 3.93 Å"}, "lowest_mixture_of_other_formulas": [{"formula": "Fr3Cm2Br9", "space_group": "R-3c", "share_of_atoms": 0.467, "formation_energy_eV_per_atom": -2.078, "structure_is_by_analogy": true}, {"formula": "Fr3CmBr6", "space_group": "C2/c", "share_of_atoms": 0.333, "formation_energy_eV_per_atom": -2.063, "structure_is_by_analogy": true}, {"formula": "LiBr", "space_group": "Fm-3m", "share_of_atoms": 0.2, "formation_energy_eV_per_atom": -1.736, "structure_is_from": "the Materials Project"}], "energy_above_that_mixture_meV_per_atom": -22}, "structure": {"cell": {"a": 11.114}, "sites": [["Fr", "8c", 0.25, 0.25, 0.25], ["Li", "4a", 0, 0, 0], ["Cm", "4b", 0.5, 0.5, 0.5], ["Br", "24e", 0.2449, 0, 0]], "relaxed_in": "r²SCAN+rVV10", "before_relaxation": {"source": "a guess, made by putting other elements into another crystal's structure, with its cell estimated from like compounds, by learned potentials and a fit to DFT's volumes", "space_group": "Fm-3m", "cell": {"a": 11.307}, "sites": [["Fr", "8c", 0.25, 0.25, 0.25], ["Li", "4a", 0, 0, 0], ["Cm", "4b", 0.5, 0.5, 0.5], ["Br", "24e", 0.2448, 0, 0]]}}, "notes_on_the_results": {"notes": ["Another state ties with parallel spins, which are shown by convention.", "Through its 6 Br, Li shares corners with 6 Cm. Through its 6 Br, Cm shares corners with 6 Li. That count leaves out Fr.", "The formation energy is relative to bcc Fr (a calculated form, as the solid has never been made), bcc Li, antiferromagnetic distorted double hcp Cm and solid Br₂.", "The relaxed crystal is itself among the listed phases, one built by analogy with a form of Cs₂LiCeBr₆.", "The magnetic order is undecided, since the lowest states are too close to rank with confidence. The spins lie 7.9 Å or more apart and hardly couple, so they would be paramagnetic at all but the lowest temperatures.", "The gap depends on the order: in r²SCAN+rVV10 and on the same k-points, another state, with opposed spins and no net moment, has a gap that is 0.06 eV wider.", "The band gap runs from the top of the valence bands at Γ in the majority spin to the bottom of the conduction bands at Γ in the other. The least direct gap within one spin lies at Γ."]}, "run_times": {"relaxation_and_ground_state": ["r²SCAN+rVV10 single point, 7 runs (spin-polarised): from 24 s (10 atoms, 3×3×3 k-mesh, light settings) to 77 s (10 atoms, 128 k-points) on 4 vCPUs (Intel Xeon), summing to 5.8 min.", "r²SCAN+rVV10 single point (20 atoms, 64 k-points, spin-polarised): 57 s on 16 vCPUs (Intel Xeon).", "r²SCAN+rVV10 relaxation (10 atoms, 3×3×3 k-mesh, spin-polarised, 5 steps): 2.6 min on 4 vCPUs (Intel Xeon).", "r²SCAN+rVV10 single point with band energies, 2 runs (10 atoms, 128 k-points, spin-polarised): 11 s (bands at 11 k-points) and 25 s (bands at 20 k-points) on 16 vCPUs.", "r²SCAN+rVV10 single point with band energies, 2 runs (10 atoms, spin-polarised): 60 s (16 k-points, bands at 8 k-points) and 70 s (128 k-points, bands at 9 k-points) on 4 vCPUs (Intel Xeon).", "r²SCAN+rVV10+SOC single point with band energies, 2 runs (10 atoms, 16 k-points): 44 s (bands at 8 k-points) and 3.5 min (with a search for the band edges over many further k-points) on 16 vCPUs.", "Together these used 2.3 vCPU-hours."]}}